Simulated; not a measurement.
{"formula": "Na2ZrSi2O7", "space_group": "P-1", "property": "refractive index and optical absorption", "method": {"name": "r²SCAN by independent particles, moved to HSE06's gap, without excitons, local fields, phonons or spin–orbit coupling", "program": "dft", "known_error": "In our tests on 54 crystals with direct gaps over 1.2 eV, it missed the refractive index measured below the gap by 3% on average, while Abbe numbers were about a quarter too high, and absorption near the edge was often only half the measured."}, "notes": ["The onsets share the error of HSE06's gap. In our tests on 19 crystals other than halides to which it gave over 6 eV, HSE06 missed the measured gap, mostly an edge of absorption, by 0.65 eV on average, and was usually too narrow.", "The remaining notes are on the crystal's structure and ground state.", "The gap in r²SCAN is typically 20 to 30% too narrow, by our tests."], "values": {"refractive_index_at_long_wavelengths": 1.67, "electronic_permittivity": 2.8, "refractive_index_at_589_nm": 1.69, "refractive_index_at_589_nm_by_polarisation": {"at 23° from b": 1.67, "at 21° from c": 1.69, "at 32° from a": 1.72}, "birefringence_at_long_wavelengths": 0.038, "birefringence_at_589_nm": 0.041, "abbe_number": 52, "onset_of_direct_absorption_at_1_per_μm_eV": 6.83, "onset_above_band_gap_eV": 0.32, "onset_of_direct_absorption_at_10_per_μm_eV": 7.01, "direct_absorption_at_589_nm_per_μm": 0, "efficiency_of_an_ideal_solar_cell_0.5_μm_thick_by_direct_absorption_percent": 0.0}, "measured": ["Measured: refractive index 1.692 (parakeldyshite, single crystal, at 589 nm)."], "structure": {"cell": {"a": 5.436, "b": 6.579, "c": 8.836, "alpha": 71.28, "beta": 87.13, "gamma": 85.51}, "sites": [["Na", "2i", 0.2426, 0.382, 0.1009], ["Na", "2i", 0.2624, 0.153, 0.5052], ["Zr", "2i", 0.2824, 0.791, 0.2714], ["Si", "2i", 0.1806, 0.5618, 0.664], ["Si", "2i", 0.2737, 0.8509, 0.8542], ["O", "2i", 0.0327, 0.0083, 0.7943], ["O", "2i", 0.1036, 0.5042, 0.3235], ["O", "2i", 0.215, 0.6156, 0.8339], ["O", "2i", 0.2084, 0.7801, 0.5137], ["O", "2i", 0.3358, 0.7812, 0.0412], ["O", "2i", 0.3817, 0.3719, 0.6607], ["O", "2i", 0.4781, 0.0691, 0.2521]], "relaxed_in": "r²SCAN", "starting_structure": "a measured one from the Crystallography Open Database"}, "ground_state": {"method": "r²SCAN", "program": "dft", "energy_above_hull_meV_per_atom": 0, "magnetic_order": "none"}, "notes_on_the_results": {"notes": ["Every transition is moved up by 1.09 eV, which makes the least direct gap 6.51 eV, as in HSE06. That is also its band gap.", "The transition across r²SCAN's least direct gap, at Γ, is forbidden or nearly so: its Kane energy 2|p|²/m is under 0.01 eV. The first transition at that point whose mean Kane energy is 1 eV or more lies 0.61 eV higher.", "Direct absorption that is under 1 per μm, but can still matter in a thick piece, begins at the least direct gap of 6.51 eV.", "Some polarisation reaches 1 per μm at 6.79 eV, and at 6.95 eV all of them do, a spread of 0.16 eV. The first polarisation lies at 50° from c and the last at 27° from b, 77° apart.", "Up to 14 eV, the mean ε₂, smoothed, has peaks of 3.4 at 7.4 eV and 3.1 at 11.8 eV."]}, "run_times": {"this_property": ["HSE06 single point with band energies (24 atoms, 18 k-points, bands at 6 k-points): 35 s on 16 vCPUs (Intel Xeon).", "r²SCAN single point with independent-particle optics, 2 runs (24 atoms, 60 k-points): 14 s (1 k-point for the optics, 54 empty bands) and 3.3 min (77 empty bands) on 16 vCPUs (AMD EPYC).", "Together these used 65 vCPU-minutes."]}}